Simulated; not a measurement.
{"formula": "BaPdCuIn", "space_group": "R3m", "property": "Bader charges", "method": {"name": "r²SCAN, with Bader's analysis of the density", "program": "our DFT code", "known_error": "In our tests on over 100 crystals, our DFT code's and VASP's mean charges of an element differed by 0.01 e in the median, and by about 0.3 e at most, in perchlorates, where our DFT code's match a calculation with all the electrons."}, "notes": ["A Bader charge is not an oxidation state: in a salt it's usually smaller, and in an alloy it also counts how the atoms share the space.", "Our own script averages the atoms' charges, and gives any maximum of the density on a bond between two like atoms of a non-metal or metalloid to those atoms.", "Electrons between the atoms, as in an electride, count as an atom's unless the density has a maximum there."], "values": {"mean_charges_e": {"Ba": 1.24, "Pd": -0.94, "Cu": -0.35, "In": 0.05}, "mean_basin_volumes_Å3": {"Ba": 30.5, "Pd": 26.1, "Cu": 20.3, "In": 26.2}}, "structure": {"cell": {"a": 4.622, "c": 16.728}, "sites": [["Ba", "3a", 0, 0, 0], ["Pd", "3a", 0, 0, 0.1897], ["Cu", "3a", 0, 0, 0.813], ["In", "3a", 0, 0, 0.5024]], "relaxed_in": "r²SCAN", "starting_structure": "a calculated one from the Alexandria database"}, "ground_state": {"method": "r²SCAN", "program": "our DFT code", "energy_above_hull_meV_per_atom": 66, "magnetic_order": "none"}, "run_times": {"this_property": ["Our DFT code, r²SCAN single point with Bader charges (4 atoms, 2,646 k-points): 51 s on 4 vCPUs (AMD EPYC)."]}}